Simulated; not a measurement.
{"formula": "YHf2N3", "space_group": "P-3m1", "property": "orbital make-up of the electronic states", "method": {"name": "r²SCAN, with Löwdin's projections of the states", "program": "our DFT code", "known_error": "In our tests on 61 crystals, our DFT code and VASP agreed within 0.05 eV on a centre and 1 point on a share nine times in ten, but another choice of orbitals often changes a share by 10 to 60% of itself, and typically moves a centre by 0.1 eV, or by 0.3 for an early metal's d and 0.7 for a metal's p."}, "notes": ["Our DFT code projects the states on free atoms' orbitals, made orthogonal by Löwdin's method, and our own script averages over energy, so counts and shares are approximate.", "A shell's centre is the mean energy of the middle 80% of its filled states, over all its element's atoms, and its marks are the means around their 10% and 90% points. Its count includes its share of the bonds, so a formally empty shell has one too.", "What a shell has below the lowest energy that is counted, as in the 2s bands of N, O and F, is left out, so its count can be short.", "Energies are from the Fermi level, and states are counted down to −12 eV. A shell may have gaps between its marks, so its centre is a mean and needn't be a level. Weight in a distant band can pull a mark far out, and the centre too.", "Densities of states are of both spins, and are converged to about 5%, except beside narrow peaks and in dips. Those at the Fermi level are averaged over about 0.1 eV, so beside a steep edge they take in its tail.", "The rest of the states lies in shells that aren't named, such as most elements' outer s, or in no orbital, as between the atoms. Most metals' empty p shells aren't projected on, so their neighbours' counts and shares take in part of that weight.", "The d shell of Y is wide enough to take in part of the neighbours' states, so its weight in the filled states and at the Fermi level can be too high.", "These states are calculated without spin–orbit coupling, which would split Hf 5d."], "values": {"filled_shells": {"Y 4d": {"electrons_per_atom": 1.7, "centre_eV": -4.0, "lower_mark_eV": -6.4, "upper_mark_eV": -0.6}, "Hf 5d": {"electrons_per_atom": 2.3, "centre_eV": -4.71, "lower_mark_eV": -7.1, "upper_mark_eV": -0.7}, "N 2p": {"electrons_per_atom": 4.1, "centre_eV": -5.18, "lower_mark_eV": -6.9, "upper_mark_eV": -3.7}}, "states_at_the_fermi_level_per_eV_per_atom": 0.25, "mean_states_per_eV_per_atom_in_ranges_from_the_fermi_level": {"−1.5 to 0 eV": 0.17, "−0.3 to 0 eV": 0.23, "0 to 0.3 eV": 0.26, "0 to 1.5 eV": 0.33}, "shares_at_the_fermi_level_percent": {"Hf 5d": 55, "Y 4d": 24, "N 2p": 17, "the rest": 4}, "states_at_the_fermi_level_per_eV_per_atom_of_its_element": {"Y 4d": 0.36, "Hf 5d": 0.41, "N 2p": 0.083}}, "structure": {"cell": {"a": 3.262, "c": 8.09}, "sites": [["Y", "1a", 0, 0, 0], ["Hf", "2d", "1/3", "2/3", 0.3379], ["N", "1b", 0, 0, 0.5], ["N", "2d", "1/3", "2/3", 0.8121]], "relaxed_in": "r²SCAN", "starting_structure": "a calculated one from the Open Quantum Materials Database"}, "ground_state": {"method": "r²SCAN", "program": "our DFT code", "energy_above_hull_meV_per_atom": 16, "magnetic_order": "none"}, "notes_on_the_results": {"notes": ["Within 1.5 eV of the Fermi level the density of states, per eV and atom and averaged over about 0.1 eV, is highest (0.38) at +1.15 eV. Within 1.5 eV of the Fermi level it is lowest (0.11) at the lower end of that range."]}, "run_times": {"this_property": ["Our DFT code, r²SCAN single point with density of states (6 atoms, 845 k-points, 4,232-point k-mesh for the density of states): 9 s on 16 vCPUs (AMD EPYC)."]}}